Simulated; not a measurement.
{"formula": "Bi2Sb3", "space_group": "Cm", "property": "electric field gradients and quadrupole couplings", "method": {"name": "r²SCAN+rVV10", "program": "dft", "known_error": "These runs use's own PAW data, which differ from the ground state's."}, "notes": ["Spin–orbit coupling is left out, which can move the gradients at and beside Bi and Sb. In our tests it moved some heavy elements' by next to nothing, and Bi's in Bi₂Se₃ by over half."], "caution": "Some of these results are doubtful; see the notes after them.", "values": {"sites": {"Bi1": {"Vzz_1e21_V_per_m2": -5.15, "asymmetry": 0.27, "Vzz_axis": "at 52° to its shortest bond (to Sb)", "isotope": "209Bi", "quadrupole_coupling_size_MHz": 52.6, "highest_NQR_line_MHz": 8.71}, "Bi2": {"Vzz_1e21_V_per_m2": -6.11, "asymmetry": 0.4, "Vzz_axis": "at 62° to its shortest bond (to Sb)", "isotope": "209Bi", "quadrupole_coupling_size_MHz": 62.4, "highest_NQR_line_MHz": 10.3}, "Sb1": {"Vzz_1e21_V_per_m2": -7.05, "asymmetry": 0.19, "isotope": "121Sb", "quadrupole_coupling_size_MHz": 92.6, "highest_NQR_line_MHz": 27.6}, "Sb2": {"Vzz_1e21_V_per_m2": 7.46, "asymmetry": 0.97, "isotope": "121Sb", "quadrupole_coupling_size_MHz": 98.0, "highest_NQR_line_MHz": 26.1}, "Sb3": {"Vzz_1e21_V_per_m2": -6.38, "asymmetry": 0.61, "isotope": "121Sb", "quadrupole_coupling_size_MHz": 83.7, "highest_NQR_line_MHz": 23.6}, "Sb4": {"Vzz_1e21_V_per_m2": -5.69, "asymmetry": 0.21, "isotope": "121Sb", "quadrupole_coupling_size_MHz": 74.7, "highest_NQR_line_MHz": 22.2}}}, "structure": {"cell": {"a": 7.637, "b": 22.05, "c": 4.645, "beta": 123.2}, "sites": [["Bi", "4b", 0, 0.0998, 0], ["Bi", "4b", 0.001, 0.3013, -0.0004], ["Sb", "2a", 0.5058, 0, 0.0121], ["Sb", "2a", 0.9611, 0, 0.4013], ["Sb", "4b", 0.4698, 0.0972, 0.4015], ["Sb", "4b", 0.4694, 0.2992, 0.4031]], "relaxed_in": "r²SCAN+rVV10", "starting_structure": "a guess, made by putting other elements into another crystal's structure, and relaxing or resizing it with learned potentials"}, "ground_state": {"method": "r²SCAN+rVV10", "program": "dft", "energy_above_hull_meV_per_atom": null, "magnetic_order": "none"}, "notes_on_the_results": {"notes": ["The gradients are for atoms at rest. Vzz is the tensor's principal value of largest size. A coupling is the size of eQVzz/h, for the isotope's tabulated quadrupole moment Q (Stone, IAEA, INDC(NDS)-0833, 2021, and for Bi arXiv:2503.19488). A site's number counts its element's sites in the structure's order.", "By Löwdin's projections in the DFT code, Bi1's p orbital along the axis of Vzz holds 1.02 electrons, and the two across it 0.97 each on average; Bi2's p orbital along the axis of Vzz holds 1.02 electrons, and the two across it 0.97 each on average. These counts move charge from anions to cations, so they compare only between sites with like neighbours, and to about 0.03 electron. In our tests an imbalance of under 0.2 electron followed the gradient poorly.", "At Sb1, Sb2, Sb3 and Sb4, a coarser mesh of k-points may change the gradient by up to a quarter, or by 0.04 × 10²¹ V/m² where it is small.", "Where the asymmetry is near 1, Vzz's sign and axis say little.", "The remaining notes are on the crystal's structure and ground state.", "The ground state's bands, in r²SCAN+rVV10, touch or overlap only slightly, and that functional can close a real gap.", "We don't give the energy above the hull, which is in doubt."]}, "run_times": {"this_property": ["r²SCAN+rVV10 single point with electric field gradients (10 atoms, 1,296 k-points): 1.7 min on 16 vCPUs (Intel Xeon).", "r²SCAN+rVV10 single point with electric field gradients on a coarser k-mesh as a check (10 atoms, 560 k-points): 2.3 min on 4 vCPUs (Intel Xeon).", "r²SCAN+rVV10 single point (10 atoms, 135 k-points): 29 s on 16 vCPUs (AMD EPYC).", "Together these used 44 vCPU-minutes."]}}